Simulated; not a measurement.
{"formula": "Sc5Au", "space_group": "C2/m", "property": "orbital make-up of the electronic states", "method": {"name": "r²SCAN, with Löwdin's projections of the states", "program": "our DFT code", "known_error": "In our tests on 61 crystals, our DFT code and VASP agreed within 0.05 eV on a centre and 1 point on a share nine times in ten, but another choice of orbitals often changes a share by 10 to 60% of itself, and typically moves a centre by 0.1 eV, or by 0.3 for an early metal's d and 0.7 for a metal's p."}, "notes": ["Our DFT code projects the states on free atoms' orbitals, made orthogonal by Löwdin's method, and our own script averages over energy, so counts and shares are approximate.", "A shell's centre is the mean energy of the middle 80% of its filled states, over all its element's atoms, and its marks are the means around their 10% and 90% points. Its count includes its share of the bonds, so a formally empty shell has one too.", "Energies are from the Fermi level, and states are counted down to −12 eV, or −17 for Sc 3d. A shell may have gaps between its marks, so its centre is a mean and needn't be a level. Weight in a distant band can pull a mark far out, and the centre too.", "Densities of states are of both spins, and are converged to about 5%, except beside narrow peaks and in dips. Those at the Fermi level are averaged over about 0.1 eV, so beside a steep edge they take in its tail.", "The rest of the states lies in shells that aren't named, such as most elements' outer s, or in no orbital, as between the atoms. Most metals' empty p shells aren't projected on, so their neighbours' counts and shares take in part of that weight.", "The d shell of Sc is wide enough to take in part of the neighbours' states, so its weight in the filled states and at the Fermi level can be too high.", "These states are calculated without spin–orbit coupling, which would split Au 5d.", "The remaining notes are on the crystal's structure and ground state.", "r²SCAN can give a metal moments that are too large, or that the real one lacks, and can choose the wrong order."], "values": {"filled_shells": {"Sc 3d": {"electrons_per_atom": 1.9, "centre_eV": -1.0, "lower_mark_eV": -3.4, "upper_mark_eV": -0.2}, "Au 5d": {"electrons_per_atom": 9.5, "centre_eV": -5.33, "lower_mark_eV": -5.7, "upper_mark_eV": -4.8}}, "states_at_the_fermi_level_per_eV_per_atom": 0.87, "mean_states_per_eV_per_atom_in_ranges_from_the_fermi_level": {"−1.5 to 0 eV": 1.0, "−0.3 to 0 eV": 1.02, "0 to 0.3 eV": 0.96, "0 to 1.5 eV": 1.38}, "shares_at_the_fermi_level_percent": {"Sc 3d": 78, "Au 5d": 2, "the rest": 20}, "states_at_the_fermi_level_per_eV_per_atom_of_its_element": {"Sc 3d": 0.82, "Au 5d": 0.11}}, "structure": {"cell": {"a": 11.217, "b": 3.428, "c": 7.831, "beta": 112.68}, "sites": [["Sc", "2a", 0, 0, 0], ["Sc", "4i", 0.3268, 0, 0.1958], ["Sc", "4i", 0.357, 0, 0.6371], ["Au", "2c", 0, 0, 0.5]], "relaxed_in": "r²SCAN", "starting_structure": "a calculated one from the Alexandria database"}, "ground_state": {"method": "r²SCAN", "program": "our DFT code", "energy_above_hull_meV_per_atom": 105, "magnetic_order": "ferromagnetic"}, "notes_on_the_results": {"notes": ["Within 1.5 eV of the Fermi level the density of states, per eV and atom and averaged over about 0.1 eV, is highest (1.68) at +0.75 eV. Within 1.5 eV of the Fermi level it is lowest (0.63) at the lower end of that range."]}, "run_times": {"this_property": ["Our DFT code, r²SCAN single point with density of states (6 atoms, 605 k-points, 3,600-point k-mesh for the density of states, spin-polarised): 64 s on 16 vCPUs (AMD EPYC)."]}}